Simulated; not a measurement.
{"formula": "Ca2P2O7", "space_group": "P2_1/c", "property": "band gap", "method": {"name": "HSE06, without phonons or spin–orbit coupling, but for the values that name the coupling", "program": "dft"}, "notes": ["Coordinates of k are in the reciprocal axes of the conventional cell.", "The remaining notes are on the crystal's structure and ground state.", "A real form can lie above another if it is made at high pressure or temperature. DFT can also misrank two forms, as r²SCAN puts rutile above anatase, and hcp Co above bcc."], "caution": "The crystal's structure or ground state is in some doubt; see the notes after the results.", "values": {"band_gap_eV": 7.45, "gap_type": "direct", "valence_top_at": "Γ", "conduction_bottom_at": "Γ", "least_direct_gap_eV": 7.45, "band_gap_with_spin_orbit_eV": 7.45}, "measured": ["Measured on Ca2P2O7 (phase not stated): optical gap 8.3 eV."], "structure": {"cell": {"a": 5.332, "b": 8.487, "c": 13.751, "beta": 112.95}, "sites": [["Ca", "4e", 0.0204, 0.1859, 0.2643], ["Ca", "4e", 0.3514, 0.1123, 0.5904], ["P", "4e", 0.2996, 0.7353, 0.027], ["P", "4e", 0.4062, 0.5119, 0.6807], ["O", "4e", 0.0746, 0.6579, 0.0522], ["O", "4e", 0.2471, 0.7411, 0.911], ["O", "4e", 0.2503, 0.5994, 0.7358], ["O", "4e", 0.2874, 0.0313, 0.7571], ["O", "4e", 0.3104, 0.1567, 0.163], ["O", "4e", 0.3336, 0.5855, 0.5653], ["O", "4e", 0.432, 0.1456, 0.4153]], "relaxed_in": "r²SCAN", "starting_structure": "a calculated one from the Materials Project"}, "ground_state": {"method": "r²SCAN", "program": "dft", "energy_above_hull_meV_per_atom": 6, "band_gap_eV": 6.32, "magnetic_order": "none"}, "notes_on_the_results": {"notes": ["The valence bands are as high at a point near k = (0.13, 0.04, −0.36), to within 0.01 eV.", "Spin–orbit coupling doesn't change the gap in r²SCAN on this structure, and so is taken not to change HSE06's.", "The remaining notes are on the crystal's structure and ground state.", "The crystal lies 6 meV per atom above another structure of this formula, in space group P4_1."], "on_the_method": {"known_error": "In our tests on 19 crystals other than halides to which it gave over 6 eV, HSE06 missed the measured gap, mostly an edge of absorption, by 0.65 eV on average, and was usually too narrow."}}, "run_times": {"this_property": ["HSE06 single point with band energies (44 atoms, 18 k-points, bands at 1 k-point): 57 s on 32 vCPUs (AMD EPYC).", "r²SCAN+SOC single point with band energies (44 atoms, 24 k-points, with a search for the band edges over many further k-points): 46 s on 16 vCPUs (AMD EPYC).", "Together these used 43 vCPU-minutes.", "Of these, the runs added for a study of the band edges with spin–orbit coupling (methods run: r²SCAN+SOC) used 12 vCPU-minutes.", "A calculation may also rest on runs that weren't added for it."]}}